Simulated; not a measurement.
{"formula": "TaCo2", "space_group": "Fd-3m", "property": "relaxed structure and ground state", "method": {"name": "revPBE+D3", "program": "dft", "in_general": "The crystal is relaxed with density functional theory in a plane-wave PAW code, using revPBE+D3, with spin. That is revPBE, a GGA functional, with the D3(BJ) correction for dispersion forces. DFT starts from a learned potential's guess (PET-MAD or PET-OMat) where that lies near the starting structure, and from the starting structure too where the guess goes far. A few collinear magnetic orders are tried wherever a moment survives, and the relaxation keeps the starting symmetry unless such an order lowers it. All this is at 0 K, for perfectly ordered crystals, without zero-point energy, spin–orbit coupling or a Hubbard U."}, "caution": "Some of these results are doubtful; see the notes after them.", "structure": {"origin_choice": 2, "cell": {"a": 6.643}, "sites": [["Ta", "8a", 0.125, 0.125, 0.125], ["Co", "16d", 0.5, 0.5, 0.5]], "relaxed_in": "revPBE+D3", "starting_structure": "a measured one from the Crystallography Open Database", "before_relaxation": {"space_group": "Fd-3m", "origin_choice": 2, "cell": {"a": 6.71}, "sites": [["Ta", "8a", 0.125, 0.125, 0.125], ["Co", "16d", 0.5, 0.5, 0.5]]}}, "values": {"volume_Å3_per_atom": 12.21, "density_g_per_cm3": 13.54, "formation_energy_eV_per_atom": -0.255, "band_gap_eV": 0.0, "magnetic_order": "ferromagnetic", "net_spin_moment_μB_per_formula_unit": 0.6, "largest_atomic_spin_moment_μB": 0.33}, "measured": ["Measured at an unlisted temperature: a = 6.710 Å (Dopovidi Akademii Nauk Ukrains'koi RSR, Seriya A: Fiziko-Tekhnichni ta Matematichni Nauki, page 852, 1971; COD 1525074). The relaxed volume is 3.0% smaller."], "notes_on_the_results": {"notes": ["Relaxed TaCo₂: space group Fd-3m, 6 atoms in the primitive cell, 12.21 Å³ per atom, 13.54 g/cm³", "Neighbours: Ta has 12 Co at 2.75 Å and 4 Ta at 2.88 Å. Co has 6 Co at 2.35 Å and 6 Ta at 2.75 Å [icosahedron].", "Formation energy: −0.255 eV per atom, from bcc Ta (space group Im-3m) and ferromagnetic hcp Co (space group P6_3/mmc).", "Magnetism: undecided, since the lowest states are too close to rank with confidence. One has no moments, and the results here are for another, which is ferromagnetic, with a net moment of 0.60 μB per formula unit (μ₀M = 0.191 T). The moments within atomic spheres, whose radii are about 0.4 of each atom's shortest bond and so grow with it, are Ta −0.04, Co 0.33 μB. DFT often gives a metal weak moments that the real one lacks, so these may not be real.", "This is the lowest state found from seven collinear starts. On the structure relaxed from parallel spins, rougher runs with fewer k-points give the states these energies in meV per Co: parallel, 0; no moments, +4.8. With the full k-points, and relaxed only where that promised a gain, the best other state lies 3.6 meV per Co higher.", "Band gap (revPBE+D3): none, so it is a metal. The density of states at the Fermi level, averaged over about 0.1 eV, is 1.29 per eV per atom. Its spin polarisation is 30%, in favour of the minority spin."]}, "run_times": {"this_calculation": ["revPBE+D3 single point, 6 runs (6 atoms): from 6 s (432 k-points, light settings) to 12 s (8×8×8 k-mesh, spin-polarised, light settings) on 4 vCPUs, summing to 57 s.", "revPBE+D3 relaxation, 2 runs (6 atoms, 8×8×8 k-mesh, spin-polarised): 17 s (6 steps) and 18 s (5 steps) on 4 vCPUs.", "revPBE+D3 single point, 5 runs (spin-polarised, light settings): from 13 s (6 atoms, 432 k-points) to 90 s (12 atoms, 216 k-points) on 4 vCPUs, summing to 4.3 min.", "revPBE+D3 single point, 3 runs (spin-polarised, light settings): from 15 s (6 atoms, 432 k-points) to 85 s (12 atoms, 216 k-points) on 16 vCPUs (AMD EPYC), summing to 2.6 min.", "revPBE+D3 single point with band energies (6 atoms, 11×11×11 k-mesh, bands at 108 k-points, spin-polarised): 9 s on 4 vCPUs (AMD EPYC).", "s-dftd3, D3 dispersion energies at several volumes (6 atoms): 1 s on 4 vCPUs (AMD EPYC).", "Together these used 65 vCPU-minutes."]}}